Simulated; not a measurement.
{"formula": "MgAg2In", "space_group": "P6_3/mmc", "property": "electric field gradients and quadrupole couplings", "method": {"name": "r²SCAN", "program": "dft", "known_error": "In our tests on 74 crystals, 83 quadrupole couplings of various elements lay typically 10% from the measured ones, and within 25% four times in five, though small ones can be far off."}, "notes": ["The gradients are for atoms at rest. Vzz is the tensor's principal value of largest size. A coupling is the size of eQVzz/h, for the isotope's tabulated quadrupole moment Q (Stone, IAEA, INDC(NDS)-0833, 2021).", "Spin–orbit coupling is left out, which can move the gradients at and beside In. In our tests it moved some heavy elements' by next to nothing, and Bi's in Bi₂Se₃ by over half."], "caution": "Some of these results are doubtful; see the notes after them.", "values": {"sites": {"Mg": {"Vzz_1e21_V_per_m2": 2.28, "asymmetry": 0.0, "isotope": "25Mg", "quadrupole_coupling_size_MHz": 11.0, "highest_NQR_line_MHz": 3.29}, "Ag": {"Vzz_1e21_V_per_m2": -4.94, "asymmetry": 0.0}, "In": {"Vzz_1e21_V_per_m2": -8.1, "asymmetry": 0.0, "Vzz_axis": "along c (towards a neighbouring Ag)", "isotope": "115In", "quadrupole_coupling_size_MHz": 151, "highest_NQR_line_MHz": 25.2}}}, "structure": {"cell": {"a": 4.66, "c": 8.365}, "sites": [["Mg", "2a", 0, 0, 0], ["Ag", "4f", "1/3", "2/3", 0.5859], ["In", "2c", "1/3", "2/3", 0.25]], "relaxed_in": "r²SCAN", "starting_structure": "a calculated one from the Open Quantum Materials Database"}, "ground_state": {"method": "r²SCAN", "program": "dft", "energy_above_hull_meV_per_atom": 15, "magnetic_order": "none"}, "notes_on_the_results": {"notes": ["By Löwdin's projections, In's p orbital along the axis of Vzz holds 1.11 electrons, and the two across it 1.00 each on average. These counts move charge from anions to cations, so they compare only between sites with like neighbours, and to about 0.03 electron. In our tests an imbalance of under 0.2 electron followed the gradient poorly.", "At Mg and Ag, a coarser mesh of k-points may change the gradient by up to a quarter, or by 0.04 × 10²¹ V/m² where it is small.", "The remaining notes are on the crystal's structure and ground state.", "The crystal lies 15 meV per atom above another structure of this formula, one from the Materials Project in space group Fm-3m."]}, "run_times": {"this_property": ["r²SCAN single point with electric field gradients (8 atoms, 3,000 k-points): 7 s on 16 vCPUs (AMD EPYC).", "r²SCAN single point with electric field gradients (8 atoms, 1,568 k-points): 35 s on 4 vCPUs (Intel Xeon).", "r²SCAN single point (8 atoms, 726 k-points): 19 s on 4 vCPUs (Intel Xeon).", "Together these used 5.5 vCPU-minutes."]}}